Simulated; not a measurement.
{"formula": "BiInS3", "space_group": "Pnma", "property": "surface energy and band edges", "of": {"face": "(1 0 3)", "termination": "S, with 3 S at 0.27 Å beneath it as cut"}, "method": {"name": "r²SCAN+rVV10 on a slab, with HSE06 for the band edges that are marked so", "program": "dft", "known_error": "In our tests on ten faces, ionisation energies were on average 0.4 eV off in HSE06 and 0.8 in r²SCAN, and up to 1.1 and 1.7 too low (MgO), and seven faces' affinities 0.3 and 0.4 eV off on average, and up to 0.9 and 1.2; the surface energy is untested."}, "notes": ["The band edges are the crystal's own, and leave out the face's states in the gap.", "The cut breaks 5.0 Bi–S (2.69 to 3.02 Å) and 1.7 In–S (2.59 Å) bonds per nm², besides 3.3 Bi–S (3.09 Å) contacts, for the two new faces together.", "The slab is bare and stoichiometric. A learned potential (PET-OMat) chose its cut and starting positions, from which r²SCAN+rVV10 relaxed it, with its middle held. A reconstruction may have been missed.", "The remaining notes are on the crystal's structure and ground state.", "Without spin–orbit coupling, the gap in r²SCAN+rVV10 of a compound of Pb, Bi or Po can be far wider than the real one, as it is in PbTe and Bi₂Te₃.", "With spin–orbit coupling a gap in r²SCAN+rVV10 is usually too narrow, so it needn't be nearer the real one than the gap without."], "caution": "Some of these results are doubtful; see the notes after them.", "structure": {"cell": {"a": 9.333, "b": 3.903, "c": 13.11}, "sites": [["Bi", "4c", 0.0166, 0.25, 0.155], ["In", "4c", 0.1571, 0.25, 0.5428], ["S", "4c", 0.1605, 0.25, 0.9776], ["S", "4c", 0.3053, 0.25, 0.7095], ["S", "4c", 0.4965, 0.25, 0.1153]], "relaxed_in": "r²SCAN+rVV10", "starting_structure": "a calculated one from the Alexandria database", "slab": {"atoms": 100, "thickness_A": 19.8, "surface_cell": {"a": 3.9, "b": 30.92, "gamma": 90.0}}}, "values": {"surface_energy_J_per_m2": 0.44, "ionisation_energy_eV": 6.61, "electron_affinity_eV": 4.88, "ionisation_energy_hse06_eV": 6.89, "electron_affinity_hse06_eV": 4.71, "gap_at_face_eV": 1.36, "filled_surface_states_above_valence_top_eV": 0.22, "empty_surface_states_below_conduction_bottom_eV": 0.15, "tensile_surface_stress_averaged_over_directions_N_per_m": 0.5, "outer_atoms_move_out_from_slab_middle_A": {"S": -0.05}}, "ground_state": {"method": "r²SCAN+rVV10", "program": "dft", "energy_above_hull_meV_per_atom": 0, "magnetic_order": "none"}, "notes_on_the_results": {"notes": ["Relaxing moves S atoms by up to 2.4 Å, so the values are of a face that has rearranged, and may no longer end as it was cut.", "The values leave out spin–orbit coupling, which takes the crystal's gap from 1.73 to 1.41 eV, and can move both band edges.", "Another cut of this face gives 0.49 J/m².", "The remaining notes are on the crystal's structure and ground state.", "Learned potentials relaxed some other structures of this formula and put them higher, and DFT didn't calculate them, so one may still be lower."]}, "run_times": {"this_property": ["The learned potential PET-OMat, first guess at the structure, which DFT may not use (20 atoms): 13 s on 4 vCPUs (AMD EPYC).", "The learned potential PET-OMat, screening and relaxations of candidate slabs, 3 runs (at most 128 atoms): from 1.9 min (1 face) to 4.1 min (13 faces) on 16 vCPUs, summing to 10 min.", "r²SCAN+rVV10 relaxation in a fixed cell, 8 runs (cell with vacuum): from 13 s (20 atoms, 10 k-points, 6 steps) to 2.3 min (100 atoms, 6 k-points, 7 steps) on 16 vCPUs (AMD EPYC), summing to 8.6 min.", "r²SCAN+rVV10 single point, 5 runs (20 atoms): from 14 s (30 k-points) to 32 s (18 k-points, cell with vacuum) on 4 vCPUs (AMD EPYC), summing to 96 s.", "r²SCAN+rVV10 single point, 11 runs: from 11 s (40 atoms, 4 k-points, cell with vacuum) to 1.7 min (100 atoms, 8 k-points, cell with vacuum) on 16 vCPUs, summing to 6.8 min.", "r²SCAN+rVV10 single point with band energies, 4 runs (cell with vacuum): from 44 s (40 atoms, 18 k-points, bands at 21 k-points) to 2.9 min (100 atoms, 6 k-points, bands at 16 k-points) on 16 vCPUs (AMD EPYC), summing to 6.6 min.", "r²SCAN+rVV10 single point with band energies, 2 runs (20 atoms, 24 k-points, bands at 1 k-point): 12 to 13 s each on 4 vCPUs (AMD EPYC).", "HSE06 single point with band energies (20 atoms, 24 k-points, bands at 3 k-points): 22 s on 32 vCPUs (AMD EPYC).", "HSE06 single point, 3 runs (cell with vacuum): from 3.1 min (20 atoms, 8 k-points) to 53 min (60 atoms, 4 k-points) on 16 vCPUs, summing to 68 min.", "HSE06 single point (60 atoms, 5 k-points, cell with vacuum): 86 min on 32 vCPUs (AMD EPYC).", "Together these used 73 vCPU-hours.", "These runs were for 4 cuts of its faces together."]}}